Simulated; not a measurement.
{"formula": "FeCoGaSi", "space_group": "F-43m", "property": "magnetocrystalline anisotropy and orbital moments", "method": {"name": "r²SCAN with spin–orbit coupling, in the projected form, by second variation, summed by tetrahedra", "program": "dft", "known_error": "On 20 ferromagnetic metals in our tests, given their measured structures and orders, it had the measured easy direction for 16 and the anisotropy constant within a factor of two for 10, but another order can reverse its sign. r²SCAN has no unique form for spins that can tilt. On 60 random magnets with small cells, in the DFT code but with smearing, older PAW data and coarser k-meshes, the spin–orbit part in its multicollinear form, which we trust less, differed from the projected form's by a median of 21%, and had the other sign for 6. In the projected form, second variation came within 10% of self-consistent runs for 56 of the 58 of those that had both."}, "notes": ["The anisotropy is for 0 K, and includes the dipolar energy. We haven't tested the orbital moments against measurements.", "The remaining notes are on the crystal's structure and ground state.", "r²SCAN puts the magnetic metals Cr, Fe and Co too low in energy beside many of their compounds, so one that has been made can seem unstable, most of all where that element is among its competing phases.", "r²SCAN can give a metal moments that are too large, or that the real one lacks, and can choose the wrong order."], "caution": "The crystal's structure or ground state is in some doubt; see the notes after the results.", "values": {"anisotropy_constant_MJ_per_m3": 0.55, "anisotropy_energy_meV_per_magnetic_atom": 0.15, "easy_axis": "c", "direction_is_clear_of_the_k_point_error": true, "orbital_moments_μB": {"spins along c": {"Fe": 0.013, "Co": 0.013}, "spins along a": {"Fe": 0.022, "Co": 0.019}}}, "structure": {"cell": {"a": 5.605}, "sites": [["Fe", "4a", 0, 0, 0], ["Co", "4b", 0.5, 0.5, 0.5], ["Ga", "4c", 0.25, 0.25, 0.25], ["Si", "4d", 0.75, 0.75, 0.75]], "relaxed_in": "r²SCAN", "starting_structure": "a calculated one from the Alexandria database"}, "ground_state": {"method": "r²SCAN", "program": "dft", "energy_above_hull_meV_per_atom": 139, "magnetic_order": "antiferromagnetic"}, "notes_on_the_results": {"notes": ["In the calculated order, spins are opposed in 2/3 of the Fe–Fe pairs at 3.96 Å and in none at 5.61 Å. The real crystal's pattern can be another.", "Spin–orbit coupling is added to the collinear state by second variation. In r²SCAN the spin moments within atomic spheres are Fe ±1.21, Co ±0.34 μB. The magnetic atoms are taken to be those of Fe.", "The easy axis is c. Spins at right angles to it, along a, cost 0.151 meV per magnetic atom more, so K = 0.55 MJ/m³, to within about 0.01 from the k-points and how they are summed. The order has less symmetry than the crystal, and this is for the domain whose spins are reversed by the shortest step along [011] and kept by that along [110].", "In meV per magnetic atom, the energy along a less that along c is made of +0.149 from spin–orbit coupling in second variation with smearing, −0.002 from removing the smearing and +0.005 from the dipolar fields between the atoms (without a sample's shape). Half the change in each element's spin–orbit energy is Fe +0.063, Co +0.078, Ga +0.006, Si +0.001. That splits what two elements cause together equally between them, and would add up to the first part if second order were exact.", "Orbital moments are means over a site's atoms, projected on orthogonalised (Löwdin) atomic orbitals, in second variation, and positive where parallel to the atom's spin.", "The dipolar part is summed over the spin density of the run without spin–orbit coupling. It leaves out each atom's field on itself, taking an atom to be all the points that lie nearest to it. With touching spheres as the atoms, it would be +0.004 meV per magnetic atom, in place of +0.005.", "In its projected form, r²SCAN sees the spin density only along the direction that is being tested, so a tilt of the spins away from that direction has no exchange field.", "The finest k-mesh has 4,000 points. The directions' energies are summed on it by tetrahedra, which have no smearing but converge more slowly with the k-mesh. The density, the spin and orbital moments and the elements' shares have a Gaussian smearing of 0.1 eV. The PAW data and the cutoff, of 561 eV, are the defaults of the DFT code.", "The remaining notes are on the crystal's structure and ground state.", "In its magnetic order, a distortion strains the crystal by up to 1.6%, which is averaged out in the structure that is given."]}, "run_times": {"this_property": ["r²SCAN single point (8 atoms, 500 k-points, spin-polarised): 32 s on 4 vCPUs (Intel Xeon).", "NumPy and SciPy, dipolar sum over the spin density: 4 s on 4 vCPUs (Intel Xeon).", "r²SCAN single point with force-theorem magnetic anisotropy, continued from the converged state (8 atoms, 500 k-points, 4,000-point k-mesh for the non-self-consistent bands, spin-polarised): 6.5 min on 4 vCPUs (Intel Xeon).", "Together these used 29 vCPU-minutes."]}}